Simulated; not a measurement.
{"defect": "a regular Si atom, as a place where a carrier may trap itself", "place": "3.4 Å into the amorphous SiO₂ from interface 2, strained Si₀.₇₅Ge₀.₂₅(001) under SiO₂", "stack": "SiO₂ on strained Si₀.₇₅Ge₀.₂₅(001)", "series": ["regular sites of one stack as traps, in a stack of SiO₂ on strained Si₀.₇₅Ge₀.₂₅(001)"], "model": "The clean cell has 208 atoms and is 10.9 × 10.9 Å in the plane. It repeats 18 Å of Si₀.₇₅Ge₀.₂₅ and 12 Å of amorphous SiO₂, with no vacuum. In the plane the Si₀.₇₅Ge₀.₂₅ has r²SCAN's lattice constant of Si (a = 5.444 Å). The alloy is ordered, but its atoms that bond to the film's anions are all Si, and so are those that bear H. Its band edges are those of a 16-atom cell of another order, which in r²SCAN lay within 0.06 eV (about 10% of the gap) of the mean of six random 64-atom ones. The film is one small, fully bonded network of about 2.2 g/cm³, which stands in for the glass. The channel's atoms with one, two and three bonds to O number 2, 5 and 2 at interface 1, and 2, 5 and 0 at interface 2. The cell has the bonds of a model of SiO₂ on Si(001). That is one of 48 networks that were annealed by switching bonds under a model of springs, with six H atoms on chosen sorts of site. The learned potential PET-MAD relaxed the lowest, and r²SCAN chose among eight for a low energy, a clean gap, a small field in the channel and a usual density. The cell was aged until 47 anneals and pushes with PET-MAD proposed nothing that r²SCAN put 0.01 eV lower. r²SCAN then relaxed its atoms and its period. A real interface has many local structures, and this is only one. The disorder of so small a cell leaves a built-in field of about 0.5 V/nm in the film, in HSE06, which shifts its levels with depth. The alloy's order has two planes of pure Si and two of half Ge in turn, which a trend with depth will follow. The three planes beside interface 2 have no Ge.", "method": "Plane-wave PAW DFT in our DFT code, with waves that fade out about a cutoff of 510 eV and end at 561, the one k-point (¼, ¼, ¼) and 0.01 eV of Gaussian smearing. The meta-GGA r²SCAN and the screened hybrid HSE06 each relaxed all the atoms, at a fixed lattice. The learned potential PET-MAD, which knows no charge, relaxed 36 starts near this site and proposed 6 forms. Rough neutral single points, and then the relaxed states' orbitals, suggested which charges could be stable with the Fermi level between about -1.6 and 2.5 eV on HSE06's scale below. No charge past ±4 was tried, nor past ±2 in a cell that differs from the clean one only by an O atom or an added H. r²SCAN relaxed the likeliest forms, and some that were built by rule, with the charge 0 or −1. In each charge that it held, it also relaxed any new form among the lowest two that another learned potential found from those forms and 32 or more distortions. That search had two rounds, whose starts and forms are counted together, repeats included. The second had more and other distortions, and handed up to twice as many forms to r²SCAN. HSE06 relaxed the lowest of them and further starts, with the charge 0 or −1. Each charge's lowest state was then solved again, in every functional, with a free spin and a search for lower electronic states. A charge counts only if it stays at the defect. Its periodic images are removed by this study's own solution of Komsa and Pasquarello's model, with a Gaussian charge and a fitted dipole between layers of calculated permittivity, lined up at the far atoms. As a check, HSE06 relaxed each state again in a cell of twice the area, without that search. A layer's band edges are calculated apart, in the same functional on a k-mesh, and lined up by the potential at its inner atoms. They are the bulk material's, and lack a thin layer's confinement, though a monolayer's are those of the lone sheet. A crystal's have r²SCAN's shift from spin–orbit coupling, which nothing else has, and a glass's lie in the tails of its bands. No energy has vibrations or temperature.", "known_errors": "Against 10 measured levels of dangling bonds at Si and SiC under SiO₂, HSE06 was 0.58 eV off on average (28% of the gap). That failed our check, as it did no better between like cases than predicting no change. On Si its +1/0 levels were on average 0.31 eV too low (28%), and its 0/−1 levels 0.13 eV too high (12%). On SiC those of a C adatom over a second-layer C, which may not be the measured centre, were 2.01 eV too high (62%). Against 46 measured levels of main-group defects in bulk crystals, placed in the middle of such stacks' channels, HSE06 gave a value for 43, and was 0.13 eV off on average (7% of the gap). That missed our marks, but beat predicting no change between like cases. Against 24 measured levels of transition metals placed likewise, HSE06 was 0.18 eV off on average (13% of the gap). That passed our check. Against 9 measured levels in insulators, which are less surely assigned, HSE06 gave a value for 7, and was 0.54 eV off on average (8% of the insulator's calculated gap), mostly too low. That missed our marks, but beat predicting no change between like cases. Against 36 measured valence offsets at insulators, HSE06 was 0.73 eV off on average (36% of their size), mostly too low. That missed our marks, but beat predicting no change between like cases. HSE06's isotropic hyperfine couplings were a median of 22% from 9 measured ones. That missed our marks, but beat predicting no change between like cases. A 4×4 k-mesh moved r²SCAN's formation energies of seven defects by up to 0.03 eV (about 1%) in a stack on Si that is 12 Å wide, and a Si vacancy's by 0.18 eV (about 5%) in one of 11 Å. The search for forms had one round unless the method says two, and it can miss a lower one, above all in a glass. After one round, a harder search put some charge over 0.1 eV lower in r²SCAN in 18 of 70 random defects, by 0.55 eV on average (19% of those formation energies) and up to 1.3. After two, a third round did so in 8 of 50 others, by 0.47 eV on average (23% of those formation energies) and up to 1.0. A state with fewer than two unpaired electrons had our DFT code's light search for lower electronic states, and its standard one lowered none of 180 such states. In 139 defects, VASP's r²SCAN levels on the same structures differed by 0.02 eV on average (0.8% of the first layer's HSE06 gap).", "notes": ["The clean stack has this site as it stands, so the formation energies are only those of charging or reshaping it.", "None of the other charges that were tried gave HSE06 a deep level in that range. This cell can't show a shallow level.", "The defect may have further levels in its own layer's wider gap, since a charge whose orbital lies in the bands of Si₀.₇₅Ge₀.₂₅ can't be kept on it here."], "conventions": "Edges, levels and orbitals count from each functional's own valence edge of Si₀.₇₅Ge₀.₂₅, where that layer comes nearest to the defect. A formation energy has the Fermi level there. Atoms keep their numbers in the clean stack. The near atoms' places count from the defect's centre, with z across the layers. Each is at its periodic image nearest that, so a bond may cross the cell's edge. An IAO charge is an atom's charge in our DFT code's intrinsic atomic orbitals.", "the_site_in_the_clean_stack_in_HSE06": {"atoms": [{"atom": "Si136", "bonds_angstrom": ["O 1.608", "O 1.625", "O 1.627", "O 1.631"], "bond_angles_degrees": [105.6, 105.9, 106.9, 108.1, 114.1, 116.6], "iao_charge": 1.86}]}, "band_edges_eV": {"HSE06": {"Si₀.₇₅Ge₀.₂₅": {"valence": 0.0, "conduction": 0.91}, "amorphous SiO₂": {"valence": -4.19, "conduction": 3.28}}, "HISS": {"Si₀.₇₅Ge₀.₂₅": {"valence": 0.0, "conduction": 1.17}, "amorphous SiO₂": {"valence": -4.71, "conduction": 3.84}}, "TASK": {"Si₀.₇₅Ge₀.₂₅": {"valence": 0.0, "conduction": 0.84}, "amorphous SiO₂": {"valence": -3.95, "conduction": 4.55}}, "r²SCAN": {"Si₀.₇₅Ge₀.₂₅": {"valence": 0.0, "conduction": 0.57}, "amorphous SiO₂": {"valence": -3.57, "conduction": 2.79}}, "G₀W₀ from HSE06, in the bulk crystal, on HSE06's scale, with no like correction to the defect's levels": {"known_error": "G₀W₀'s edges aren't shown to be better than the hybrids'. It has no vertex terms or vibrations, its gap of Si is 1.41 eV, or 26% over the 1.12 measured at room temperature, and a start from r²SCAN made seven crystals' gaps 6 to 15% narrower.", "Si₀.₇₅Ge₀.₂₅": {"valence": -0.55, "conduction": 0.63}}}, "lowest held charges as the Fermi level rises through the gap of Si₀.₇₅Ge₀.₂₅": {"HSE06": ["0"], "HISS": ["0"], "TASK": ["0"], "r²SCAN": ["0"]}, "charge_states": [{"charge": "0", "formation_energy_eV": {"HSE06": 0.0, "HISS": 0.0, "r²SCAN": 0.0}, "in_HSE06": {"net_spin_moment_mu_B": 0, "atoms": [{"atom": "Si136", "bonds_angstrom": {"O150": 1.608, "O189": 1.625, "O165": 1.627, "O162": 1.631}, "bond_angles_degrees": [105.6, 105.9, 106.9, 108.0, 114.1, 116.6], "iao_charge": 1.86, "iao_charge_in_the_clean_stack": 1.86}], "largest_move_of_a_host_atom_angstrom": {"within 5 Å": 0.0, "beyond": 0.0}, "included_correction_for_periodic_images_eV": 0.0, "near_atoms_angstrom": {"Si136": [0.0, 0.0, 0.0], "O150": [-0.84, -0.78, -1.13], "O189": [0.19, -1.06, 1.22], "O165": [-0.79, 1.38, 0.35], "O162": [1.5, 0.45, -0.47], "Si142": [2.77, 1.33, -0.02], "Si141": [-2.07, -1.03, -2.14], "Si129": [0.87, -2.36, 1.93], "Si116": [-1.18, 2.96, 0.36], "O207": [2.36, 2.54, 0.96], "O182": [-2.95, 0.32, -2.21], "O199": [1.81, -3.17, 0.9], "O156": [0.76, 2.23, 3.0], "O184": [-1.29, 0.64, 3.65], "O146": [0.03, 3.79, 1.07], "O178": [3.86, 0.39, 0.71], "O194": [-1.41, 3.59, -1.11]}}, "change of HSE06's formation energy in a cell of twice the area, eV": 0.0, "higher_forms_without_the_electronic_search": {"r²SCAN": [{"eV_higher": 0.07, "net_spin_moment_mu_B": 0}]}}], "charges_tried_and_not_held": {"HSE06": {"−1": "an electron lay in the stack's own empty states, wholly or in part"}, "r²SCAN": {"−1": "an electron lay in the stack's own empty states, wholly or in part"}}, "run_times": ["r²SCAN relaxation in our DFT code (208 atoms): 37 s on 16 vCPUs (AMD EPYC).", "search of the defect's forms with the learned potential PET-MAD, 2 runs (208 atoms): 157 to 210 s each on 16 vCPUs (AMD EPYC).", "r²SCAN single point with a search for lower states in our DFT code (208 atoms): 97 s on 16 vCPUs (AMD EPYC).", "r²SCAN rough single points on the proposed forms in our DFT code (208 atoms): 65 s on 16 vCPUs (Intel Xeon 6975P-C).", "r²SCAN relaxation in our DFT code, 3 runs (208 atoms): 11 to 19 s each on one H100.", "relaxations with a learned potential, and not DFT, 2 runs (208 atoms): 7 to 10 s each on one shared H100.", "r²SCAN single point with a search for lower states in our DFT code (208 atoms): 10 s on one H100.", "HSE06 relaxation in our DFT code (208 atoms): 221 s on 16 vCPUs (AMD EPYC).", "HSE06 single point with a search for lower states in our DFT code, 2 runs (208 atoms): 30 to 34 s each on one H100.", "HSE06 relaxation in our DFT code, 3 runs (208 to 416 atoms): 13 to 43 s each on one H100.", "HISS single point with a search for lower states in our DFT code (208 atoms): 44 s on one H100.", "HISS single point with a search for lower states in our DFT code (208 atoms): 58 s on one H200.", "TASK single point with a search for lower states in our DFT code (208 atoms): 11 s on one H100.", "TASK single point with a search for lower states in our DFT code (208 atoms): 91 s on 16 vCPUs (AMD EPYC).", "HSE06 relaxation in our DFT code (416 atoms): 40 s on one H200."]}